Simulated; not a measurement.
{"formula": "Li2AgSb", "space_group": "F-43m", "property": "band gap under pressure", "method": {"name": "r²SCAN, from cells of slightly less and more volume with the shape and atoms relaxed, at 0 K", "program": "dft", "known_error": "In our tests of r²SCAN on nine mostly stiff crystals without moments, the gap's dE/d ln V was on average 1.0 eV from the measured one and its dE/dP 7 meV per GPa, though a soft crystal's error per GPa can be many times that."}, "notes": ["The slopes leave out spin–orbit coupling, which can change them.", "The remaining notes are on the crystal's structure and ground state.", "With spin–orbit coupling a gap in r²SCAN is usually too narrow, so it needn't be nearer the real one than the gap without."], "caution": "The crystal's structure or ground state is in some doubt; see the notes after the results.", "values": {"gap_slope_with_pressure_meV_per_GPa": 75.8, "gap_slope_with_log_volume_eV": -3.82, "least_direct_gap_slope_with_log_volume_eV": -3.82, "hydrostatic_bulk_modulus_GPa": 50.4}, "structure": {"cell": {"a": 6.615}, "sites": [["Li", "4a", 0, 0, 0], ["Li", "4c", 0.25, 0.25, 0.25], ["Ag", "4b", 0.5, 0.5, 0.5], ["Sb", "4d", 0.75, 0.75, 0.75]], "relaxed_in": "r²SCAN", "starting_structure": "a measured one from the Crystallography Open Database"}, "ground_state": {"method": "r²SCAN", "program": "dft", "energy_above_hull_meV_per_atom": 0, "band_gap_eV": 0.66, "band_gap_with_spin_orbit_eV": 0.5, "magnetic_order": "none"}, "notes_on_the_results": {"notes": ["With 2% less and more volume (steps of 0.02 in ln V), and the shape and atoms relaxed, the pressure changes by +1.05 and −0.96 GPa, which is a bulk modulus of 50.4 GPa.", "The r²SCAN gap changes by +77 meV when squeezed and by −75 meV when stretched, so dE/d ln V is −3.82 eV and dE/dP is 75.8 meV per GPa.", "The gap stays direct, so the least direct gap has nearly the same slope.", "The remaining notes are on the crystal's structure and ground state.", "Learned potentials relaxed some other structures of this formula and put them higher, and DFT didn't calculate them, so one may still be lower.", "Without spin–orbit coupling, a narrow gap in r²SCAN of a compound of Sb, Te, Hg or Tl can be too wide as well as too narrow."]}, "run_times": {"this_property": ["r²SCAN relaxation in a fixed cell, 3 runs (4 atoms, 8×8×8 k-mesh, 1 step): 6 to 7 s each on 4 vCPUs (AMD EPYC), summing to 20 s.", "r²SCAN single point with band energies, 3 runs (4 atoms, 7×7×7 k-mesh): from 6 s (bands at 32 k-points) to 7 s (bands at 20 k-points) on 4 vCPUs (AMD EPYC), summing to 19 s.", "Together these used 2.6 vCPU-minutes."]}}